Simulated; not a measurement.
{"material": "amorphous SiO₂/largely crystalline HfO₂ with an oxide layer of 75% Ca and 25% W", "family": "dipole layers between amorphous silica and largely crystalline hafnia", "design": {"dopant": "W", "codopant": "Ca", "share": 75}, "added_cations_1e14_per_cm2": {"Ca": 5.44, "W": 1.81}, "method": "Learned potentials made this structure. NEP89 quenched the two films, and PET-MAD relaxed them, and then, with every mass set to 25 u, melted the middle of the stack at 5000 K, held it at 3200 K for 4.5 ps, cooled it to 1400 K in 9 ps and then to 100 K, and relaxed it. r²SCAN at 500 eV (PAW, Γ point, dipole correction) then relaxed it for up to 12 steps, towards 0.12 eV/Å. Atoms tagged 0 stayed where the potentials put them, and those tagged 2 moved as one body. The undoped stacks' and crystalline oxides' values were calculated beforehand in the DFT code, with the same PAW files. A threshold shift is the vacuum step of a blank, which is the same stack with a layer of HfO₂, less this stack's.", "check_against_measurements": "This method missed its check: for six elements, differences between mean shifts were 0.32 V off, where 0.25 was allowed and predicting no change gives 0.44. That supports a large change's direction, and not its size. The other quantities are unchecked. No measured shift was compared for Ca. No measured shift was compared for W.", "limits": "There is no silicon channel, gate metal or fixed charge, and the layer was put at the interface by hand. The potentials have no explicit long-range electrostatics. PET-MAD's energies favour large dipoles more than r²SCAN's do, so it probably exaggerates differences between layers. The slab's free faces can set its gap. The melt's height is fixed by an assumed volume for each oxide, which the added thickness mostly repeats.", "note": "This is one small glass. Its step scatters from glass to glass by 0.6 to 1.2 V, depending on the layer, so only the mean of many is a prediction. A state's shares are as the DFT code divides it among the atoms, and another division would give other shares.", "zero_of_the_shifts": "The blank only adds HfO₂ to HfO₂, which should shift nothing, yet its vacuum step lies 0.26 ± 0.05 V from that of the stack with no layer, for an unknown cause. So the zero of these shifts is unsure by about that much, and those from the blank were mostly more negative than the measured ones.", "threshold_shift_of_all_cells_V": {"mean": -0.67, "standard_error": 0.084, "cells": 128, "mean_from_the_stack_with_no_layer": -0.406}, "r2SCAN": {"vacuum_step_hafnia_less_silica_eV": -0.369, "slab_gap_eV": 2.929, "highest_filled_state_shares": {"O": 0.94, "Si": 0.0, "Hf": 0.04, "Ca": 0.02, "W": 0.0}, "lowest_empty_state_shares": {"O": 0.4, "Si": 0.02, "Hf": 0.0, "Ca": 0.02, "W": 0.56}, "threshold_shift_V": -1.249, "largest_force_left_eV_per_angstrom": 0.119, "dopants": {"Ca": {"effective_coordination_number": 5.58, "oxygen_bond_angstrom": 2.363, "share_of_its_oxygens_on_Si": 0.47, "share_of_its_oxygens_on_Hf": 0.44}, "W": {"effective_coordination_number": 4.99, "oxygen_bond_angstrom": 1.869, "share_of_its_oxygens_on_Si": 0.33, "share_of_its_oxygens_on_Hf": 0.33}}, "Si_O_Si_bridges": 43, "oxygens_on_one_Si": 10, "O_O_bonds": 0}, "structure_from_the_learned_potentials": {"cell_angstrom": [10.5, 10.5, 29.0], "elements": "O O O O Si O Si O O O O O Si O O Si Si Si O Si Si O O O Si O Si O O Si O O O Si O O O O O Si Si O O Si O O O O O Si Si O O O O O O Si Si O Si O O O Si Si O O Si O O Si O O Hf Hf O O O O O O O O O Hf Hf O Hf O Hf Hf Hf Hf O O Hf O Hf O O O O O O O O Hf Hf O Hf Hf Hf O O O Hf O O O O O O Hf O Hf O O O O O O Hf Hf O O O Hf O O O O Hf Hf O O Ca O O O Ca O Ca O O Ca O O Ca W Ca O O W", "tags": "10110000110111101011100100001110110111110001000101110100000011100101001011211212112221121211122221221211121222221122222121121111121221211112221211111111111111111111", "positions_angstrom": [[4.504, 8.37, 9.91], [8.443, 6.073, 7.796], [6.85, 5.463, 12.289], [5.136, 10.285, 11.682], [9.724, 2.888, 8.278], [2.887, 0.908, 7.982], [4.263, 3.494, 6.95], [10.034, 6.24, 5.786], [0.816, 9.126, 10.166], [1.35, 0.309, 12.367], [4.219, 4.968, 6.283], [8.988, 6.115, 10.616], [3.486, 1.788, 9.18], [5.225, 5.752, 10.032], [1.759, 5.752, 13.231], [7.697, 0.242, 5.807], [2.416, 2.799, 11.756], [8.454, 5.959, 6.163], [7.5, 4.458, 9.782], [2.881, 5.653, 12.138], [5.747, 6.408, 13.11], [3.634, 6.554, 8.145], [2.22, 6.694, 5.98], [2.833, 4.281, 11.22], [1.938, 1.7, 6.896], [7.77, 4.581, 5.573], [6.352, 8.117, 6.067], [4.83, 7.526, 5.923], [8.708, 3.664, 11.87], [6.035, 0.58, 10.602], [9.384, 1.201, 12.204], [3.028, 2.708, 6.194], [8.915, 8.785, 8.948], [8.776, 5.353, 9.159], [8.655, 2.882, 7.09], [9.193, 2.057, 9.613], [5.396, 7.805, 12.368], [4.375, 5.531, 12.925], [2.415, 1.92, 10.356], [8.651, 2.147, 11.166], [7.491, 9.409, 8.45], [9.236, 10.458, 5.364], [0.541, 7.594, 7.881], [1.331, 9.317, 11.734], [6.641, 9.567, 5.335], [3.904, 3.24, 8.542], [10.012, 4.357, 8.912], [6.839, 9.973, 9.794], [6.643, 8.289, 7.65], [4.094, 6.772, 9.684], [7.983, 4.992, 11.29], [2.955, 9.019, 12.008], [7.672, 0.173, 7.441], [0.44, 8.438, 12.786], [0.144, 10.117, 7.648], [0.609, 8.67, 5.48], [5.844, 3.1, 6.779], [0.024, 8.908, 8.729], [0.727, 7.261, 6.281], [7.322, 1.73, 5.255], [0.09, 8.707, 14.376], [3.71, 2.388, 12.612], [2.918, 6.697, 10.87], [1.306, 0.767, 5.724], [0.179, 10.134, 6.018], [4.487, 8.785, 11.471], [0.671, 2.4, 7.696], [9.132, 8.134, 14.792], [3.73, 6.478, 6.547], [7.495, 7.1, 5.521], [4.961, 1.372, 9.691], [7.357, 3.101, 6.162], [9.024, 5.584, 15.932], [4.571, 0.073, 18.251], [7.366, 7.072, 23.317], [2.585, 3.441, 19.906], [8.984, 7.236, 17.86], [8.513, 1.822, 23.745], [5.366, 9.87, 14.3], [8.84, 3.574, 21.932], [9.262, 3.667, 17.994], [7.024, 9.035, 19.397], [3.263, 5.319, 23.742], [0.866, 3.57, 21.739], [0.827, 8.822, 23.697], [3.15, 0.066, 19.775], [10.207, 5.449, 17.593], [8.515, 8.82, 23.745], [8.212, 3.482, 19.683], [6.114, 3.574, 21.732], [5.281, 8.427, 18.381], [5.436, 2.099, 18.229], [2.364, 6.844, 19.791], [7.366, 3.572, 23.318], [3.269, 8.826, 23.741], [6.073, 8.824, 23.686], [4.705, 8.824, 22.212], [3.955, 5.277, 20.102], [9.957, 8.823, 22.223], [3.268, 1.823, 23.741], [8.974, 5.412, 20.016], [3.585, 3.572, 21.924], [1.975, 8.937, 19.55], [3.538, 3.455, 18.166], [4.445, 8.813, 20.181], [3.589, 7.073, 21.932], [3.973, 5.563, 16.233], [4.705, 1.824, 22.211], [7.369, 0.071, 23.318], [0.824, 1.824, 23.7], [9.956, 1.823, 22.224], [2.118, 3.571, 23.322], [8.399, 0.111, 19.629], [1.201, 7.005, 18.013], [8.838, 7.076, 21.926], [6.068, 5.323, 23.689], [2.118, 7.072, 23.322], [6.115, 7.071, 21.73], [0.868, 7.075, 21.738], [6.322, 3.95, 19.103], [3.588, 0.075, 21.925], [4.414, 1.884, 20.142], [7.243, 1.655, 18.965], [2.123, 0.072, 23.323], [9.494, 8.77, 20.104], [4.94, 5.087, 18.078], [1.217, 5.187, 16.236], [1.909, 1.6, 19.513], [9.383, 1.857, 20.234], [0.821, 5.327, 23.69], [5.539, 3.491, 16.774], [8.511, 5.325, 23.741], [4.702, 5.322, 22.214], [2.545, 6.901, 16.456], [6.072, 1.825, 23.685], [6.367, 6.637, 18.472], [1.386, 5.039, 19.492], [7.807, 7.24, 15.908], [9.291, 0.139, 17.929], [8.841, 0.072, 21.932], [0.867, 0.071, 21.742], [6.116, 0.072, 21.732], [8.072, 7.279, 19.663], [9.952, 5.326, 22.217], [3.981, 8.728, 16.535], [3.896, 0.998, 15.762], [8.521, 1.82, 16.676], [3.717, 6.962, 18.28], [0.944, 2.896, 12.44], [1.703, 1.88, 14.624], [3.432, 0.446, 13.542], [1.248, 8.189, 15.386], [3.425, 3.378, 15.759], [6.406, 0.916, 16.575], [10.395, 10.344, 14.538], [0.244, 9.017, 18.078], [9.615, 2.519, 14.631], [7.011, 1.768, 11.147], [5.188, 3.824, 10.859], [0.239, 1.487, 13.678], [0.07, 4.794, 14.284], [6.536, 8.728, 16.662], [6.441, 6.642, 14.535], [5.135, 10.19, 15.99]]}, "structure_after_r2SCAN": {"cell_angstrom": [10.5, 10.5, 29.0], "elements": "O O O O Si O Si O O O O O Si O O Si Si Si O Si Si O O O Si O Si O O Si O O O Si O O O O O Si Si O O Si O O O O O Si Si O O O O O O Si Si O Si O O O Si Si O O Si O O Si O O Hf Hf O O O O O O O O O Hf Hf O Hf O Hf Hf Hf Hf O O Hf O Hf O O O O O O O O Hf Hf O Hf Hf Hf O O O Hf O O O O O O Hf O Hf O O O O O O Hf Hf O O O Hf O O O O Hf Hf O O Ca O O O Ca O Ca O O Ca O O Ca W Ca O O W", "tags": "10110000110111101011100100001110110111110001000101110100000011100101001011211212112221121211122221221211121222221122222121121111121221211112221211111111111111111111", "positions_angstrom": [[4.491, 8.308, 9.914], [8.443, 6.073, 7.796], [6.749, 5.224, 12.212], [5.119, 10.242, 11.64], [9.724, 2.888, 8.278], [2.887, 0.908, 7.982], [4.263, 3.494, 6.95], [10.034, 6.24, 5.786], [0.868, 9.053, 10.11], [1.3, 0.135, 12.277], [4.219, 4.968, 6.283], [8.913, 6.055, 10.628], [3.487, 1.786, 9.176], [5.158, 5.664, 10.019], [1.718, 5.729, 13.236], [7.697, 0.242, 5.807], [2.32, 2.742, 11.769], [8.454, 5.959, 6.163], [7.494, 4.383, 9.711], [2.771, 5.604, 12.075], [5.679, 6.238, 13.003], [3.634, 6.554, 8.145], [2.22, 6.694, 5.98], [2.655, 4.22, 11.189], [1.938, 1.7, 6.896], [7.77, 4.581, 5.573], [6.352, 8.117, 6.067], [4.83, 7.526, 5.923], [8.731, 3.575, 11.813], [6.017, 0.555, 10.579], [9.332, 1.006, 12.047], [3.028, 2.708, 6.194], [8.916, 8.789, 8.951], [8.755, 5.328, 9.148], [8.655, 2.882, 7.09], [9.186, 2.018, 9.566], [5.478, 7.644, 12.23], [4.287, 5.426, 12.763], [2.448, 1.854, 10.382], [8.632, 2.063, 11.108], [7.491, 9.409, 8.45], [9.236, 10.458, 5.364], [0.541, 7.594, 7.881], [1.35, 9.14, 11.677], [6.641, 9.567, 5.335], [3.904, 3.24, 8.542], [10.012, 4.357, 8.912], [6.831, 9.95, 9.79], [6.643, 8.289, 7.65], [4.058, 6.724, 9.685], [7.939, 4.871, 11.237], [2.976, 8.882, 11.999], [7.672, 0.173, 7.441], [0.419, 8.227, 12.641], [0.144, 10.117, 7.648], [0.609, 8.67, 5.48], [5.844, 3.1, 6.779], [0.024, 8.908, 8.729], [0.727, 7.261, 6.281], [7.322, 1.73, 5.255], [-0.059, 8.413, 14.211], [3.577, 2.399, 12.711], [2.817, 6.627, 10.795], [1.306, 0.767, 5.724], [0.179, 10.134, 6.018], [4.53, 8.71, 11.481], [0.671, 2.4, 7.696], [9.011, 7.731, 14.521], [3.73, 6.478, 6.547], [7.495, 7.1, 5.521], [4.954, 1.352, 9.672], [7.357, 3.101, 6.162], [8.925, 5.155, 15.616], [4.545, -0.49, 17.864], [7.269, 6.515, 22.887], [2.523, 2.888, 19.479], [8.976, 6.762, 17.541], [8.416, 1.265, 23.315], [5.073, 9.457, 13.997], [8.743, 3.016, 21.502], [9.194, 3.131, 17.604], [6.924, 8.451, 19.06], [3.166, 4.762, 23.312], [0.769, 3.012, 21.309], [0.73, 8.264, 23.267], [3.075, -0.465, 19.363], [10.155, 4.922, 17.261], [8.418, 8.263, 23.315], [8.127, 2.926, 19.271], [6.017, 3.017, 21.302], [5.206, 7.89, 17.998], [5.339, 1.629, 17.768], [2.31, 6.301, 19.392], [7.269, 3.015, 22.888], [3.172, 8.269, 23.311], [5.976, 8.266, 23.256], [4.608, 8.267, 21.782], [3.889, 4.746, 19.688], [9.86, 8.266, 21.793], [3.171, 1.266, 23.311], [8.908, 4.862, 19.596], [3.488, 3.015, 21.494], [1.913, 8.41, 19.153], [3.489, 2.952, 17.75], [4.347, 8.253, 19.766], [3.492, 6.516, 21.502], [3.871, 5.112, 15.813], [4.608, 1.267, 21.781], [7.272, -0.486, 22.888], [0.727, 1.267, 23.27], [9.86, 1.266, 21.794], [2.022, 3.014, 22.892], [8.273, -0.439, 19.235], [1.145, 6.483, 17.645], [8.741, 6.518, 21.496], [5.972, 4.766, 23.259], [2.022, 6.515, 22.892], [6.018, 6.514, 21.3], [0.771, 6.518, 21.308], [6.247, 3.431, 18.665], [3.492, -0.482, 21.495], [4.323, 1.348, 19.707], [7.14, 1.119, 18.546], [2.026, -0.485, 22.893], [9.408, 8.234, 19.708], [4.891, 4.592, 17.627], [1.115, 4.692, 15.874], [1.832, 1.06, 19.079], [9.288, 1.295, 19.802], [0.724, 4.77, 23.26], [5.459, 3.047, 16.332], [8.414, 4.768, 23.311], [4.605, 4.765, 21.784], [2.46, 6.45, 16.062], [5.976, 1.268, 23.255], [6.378, 6.13, 17.892], [1.318, 4.488, 19.068], [7.76, 6.822, 15.764], [9.143, -0.464, 17.534], [8.744, -0.485, 21.502], [0.77, -0.486, 21.312], [6.019, -0.486, 21.302], [8.016, 6.75, 19.315], [9.856, 4.768, 21.787], [3.872, 8.209, 16.152], [3.798, 0.604, 15.613], [8.447, 1.275, 16.34], [3.661, 6.43, 17.875], [0.848, 2.742, 12.433], [1.574, 1.51, 14.557], [3.333, 0.311, 13.418], [1.057, 7.935, 15.274], [3.294, 2.996, 15.364], [6.321, 0.485, 16.141], [10.158, 10.052, 14.358], [0.202, 8.515, 17.674], [9.496, 2.262, 14.456], [6.982, 1.752, 11.118], [5.086, 3.791, 10.962], [0.125, 1.199, 13.581], [-0.08, 4.523, 13.967], [6.446, 8.393, 16.351], [6.308, 6.339, 14.447], [5.012, 9.735, 15.713]]}, "run_times": ["melt and quench of 2 cells with the learned potential PET-MAD, 64 runs (164 atoms): 2,000 to 4,723 s each on 4 vCPUs (AMD EPYC, Intel Xeon).", "r²SCAN relaxation, 128 runs (164 atoms): 108 to 701 s each on 16 vCPUs (AMD EPYC, Intel Xeon).", "HSE06 single point, 4 runs (164 atoms): 412 to 460 s each on 16 vCPUs (AMD EPYC)."]}